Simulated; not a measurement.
{"formula": "Nb5GaSb2", "space_group": "I4/mcm", "property": "surface energy and work function", "of": {"face": "(1 1 0)", "terminations": ["2 Ga, with 2 Nb at 1.11 Å beneath it as cut", "2 Nb, with Sb at 0.11 Å beneath it as cut"]}, "method": {"name": "r²SCAN on a slab", "program": "dft", "known_error": "In our r²SCAN tests, work functions were 0.2 eV too low on average and up to 0.7 (37 faces of 16 crystals), and five elements' mean surface energies within 21% of measurement; compounds' are untested."}, "notes": ["The surface stress is rough: in our test on one face of a metal, it went from 0.8 to 1.9 N/m with the mesh and the thickness.", "The slab's two sides differ, so its energy and stress are their means, and any pair of numbers is in the order of the terminations.", "The slab is bare and stoichiometric. A learned potential (PET-OMat) chose its cut and starting positions, from which r²SCAN relaxed it, with its middle held. A reconstruction may have been missed, and no other thickness was tried.", "The values leave out spin–orbit coupling."], "structure": {"cell": {"a": 10.588, "c": 5.213}, "sites": [["Nb", "4b", 0, 0.5, 0.25], ["Nb", "16k", 0.0722, 0.2199, 0], ["Ga", "4a", 0, 0, 0.25], ["Sb", "8h", 0.1685, 0.6685, 0]], "relaxed_in": "r²SCAN", "starting_structure": "a calculated one from the Materials Cloud three-dimensional crystals database, as copied in the data set Massive Atomic Diversity", "slab": {"atoms": 32, "thickness_A": 15.0, "surface_cell": {"a": 5.21, "b": 7.93, "gamma": 70.8}}}, "values": {"mean_surface_energy_J_per_m2": 1.88, "work_function_eV": [4.65, 3.88], "mean_tensile_surface_stress_averaged_over_directions_N_per_m": 2.1, "outer_atoms_move_out_from_slab_middle_A": [{"Ga": -0.14}, {"Nb": -0.18}]}, "ground_state": {"method": "r²SCAN", "program": "dft", "energy_above_hull_meV_per_atom": 9, "magnetic_order": "none"}, "notes_on_the_results": {"notes": ["The cut breaks 20.5 Nb–Ga (2.78 Å), 20.5 Nb–Nb (3.42 to 3.47 Å) and 10.2 Nb–Sb (2.80 Å) bonds per nm², for the two new faces together.", "Another cut of this face gives 1.85 J/m², as the mean of its two sides."]}, "run_times": {"this_property": ["The learned potential PET-OMat, first guess at the structure, which DFT may not use (16 atoms): 9 s on 4 vCPUs (AMD EPYC).", "The learned potential PET-OMat, screening and relaxations of candidate slabs, 3 runs (at most 112 atoms): from 60 s (1 face) to 3.3 min (12 faces) on 16 vCPUs (AMD EPYC), summing to 5.7 min.", "r²SCAN relaxation in a fixed cell, 4 runs (cell with vacuum): from 35 s (32 atoms, 28 k-points, 6 steps) to 69 s (48 atoms, 25 k-points, 7 steps) on 16 vCPUs (AMD EPYC), summing to 3.3 min.", "r²SCAN single point, 7 runs: from 38 s (16 atoms, 686 k-points) to 86 s (16 atoms, 858 k-points) on 16 vCPUs (AMD EPYC), summing to 6.9 min.", "Together these used 4.2 vCPU-hours.", "These runs were for 4 cuts of its faces together."]}}